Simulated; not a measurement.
{"formula": "BiSbS3", "space_group": "Pnma", "property": "band gap under pressure", "method": {"name": "r²SCAN+rVV10, from cells of slightly less and more volume with the shape and atoms relaxed, at 0 K", "program": "dft", "known_error": "In our tests of r²SCAN on nine mostly stiff crystals without moments, the gap's dE/d ln V was on average 1.0 eV from the measured one and its dE/dP 7 meV per GPa, though a soft crystal's error per GPa can be many times that."}, "notes": ["Its molecules, chains or layers are only weakly bound to one another, so the modulus, and any slope per GPa, is rough.", "The slopes leave out spin–orbit coupling, which can change them.", "The remaining notes are on the crystal's structure and ground state.", "Without spin–orbit coupling, the gap in r²SCAN+rVV10 of a compound of Pb, Bi or Po can be far wider than the real one, as it is in PbTe and Bi₂Te₃.", "With spin–orbit coupling a gap in r²SCAN+rVV10 is usually too narrow, so it needn't be nearer the real one than the gap without."], "values": {"gap_slope_with_pressure_meV_per_GPa": -75.4, "gap_slope_with_log_volume_eV": 2.08, "least_direct_gap_slope_with_log_volume_eV": 3.03, "hydrostatic_bulk_modulus_GPa": 27.6}, "structure": {"cell": {"a": 10.571, "b": 3.935, "c": 12.783}, "sites": [["Bi", "4c", 0.1668, 0.25, 0.0334], ["Sb", "4c", 0.0325, 0.25, 0.6404], ["S", "4c", 0.1383, 0.25, 0.4653], ["S", "4c", 0.3216, 0.25, 0.2059], ["S", "4c", 0.4641, 0.25, 0.6245]], "relaxed_in": "r²SCAN+rVV10", "starting_structure": "a calculated one from the Alexandria database"}, "ground_state": {"method": "r²SCAN+rVV10", "program": "dft", "energy_above_hull_meV_per_atom": 25, "band_gap_eV": 1.49, "band_gap_with_spin_orbit_eV": 1.06, "magnetic_order": "none"}, "notes_on_the_results": {"notes": ["With 2% less and more volume (steps of 0.02 in ln V), and the shape and atoms relaxed, the pressure changes by +0.60 and −0.50 GPa, which is a bulk modulus of 27.6 GPa. Each 1% of volume changes a by 0.16%, b by 0.11% and c by 0.73%.", "The r²SCAN+rVV10 gap changes by −45 meV when squeezed and by +38 meV when stretched, so dE/d ln V is 2.08 eV and dE/dP is −75.4 meV per GPa.", "The least direct gap changes by −64 meV when squeezed and by +58 meV when stretched, so its dE/d ln V is 3.03 eV and its dE/dP is −109.7 meV per GPa.", "The remaining notes are on the crystal's structure and ground state.", "Another structure of this formula, one from the Materials Project in space group Pnma too but with its atoms arranged differently, lies 23 meV per atom below the crystal."]}, "run_times": {"this_property": ["r²SCAN+rVV10 relaxation in a fixed cell, 8 runs (20 atoms, 84 k-points): from 13 s (1 step) to 41 s (7 steps) on 16 vCPUs, summing to 4.1 min.", "r²SCAN+rVV10 single point with band energies, 3 runs (20 atoms, 20 k-points): from 9 s (bands at 27 k-points) to 11 s (bands at 28 k-points) on 16 vCPUs, summing to 30 s.", "Together these used 73 vCPU-minutes."]}}